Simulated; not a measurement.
{"formula": "Bi3In5S12", "space_group": "C2/m", "property": "point defect", "of": {"defect": "In on Bi's site", "site": ["Bi", "4i", 0.447, 0, 0.2903]}, "method": {"name": "HSE06 supercell at one k-point, with the atoms held where r²SCAN left them after a search in PBEsol, and corrected for its size", "program": "VASP 6.6.1, with our DFT code for the band gap and the permittivities, and pydefect 0.10.1 for the correction"}, "notes": ["Only the nearest neighbours are listed, so longer bonds may be left out.", "The remaining notes are on the crystal's structure and ground state.", "With spin–orbit coupling a gap in r²SCAN is usually too narrow, so it needn't be nearer the real one than the gap without."], "caution": "The crystal's structure or ground state is in some doubt; see the notes after the results.", "structure": {"cell": {"a": 33.42, "b": 3.893, "c": 14.465, "beta": 90.37}, "sites": [["Bi", "4i", 0.1344, 0, 0.4855], ["Bi", "4i", 0.3228, 0, 0.7698], ["Bi", "4i", 0.447, 0, 0.2903], ["In", "2a", 0, 0, 0], ["In", "2c", 0, 0, 0.5], ["In", "4i", 0.0699, 0, 0.22], ["In", "4i", 0.2179, 0, 0.9161], ["In", "4i", 0.3264, 0, 0.2799], ["In", "4i", 0.4022, 0, 0.0058], ["S", "4i", 0.0057, 0, 0.3186], ["S", "4i", 0.0621, 0, 0.9013], ["S", "4i", 0.1144, 0, 0.6816], ["S", "4i", 0.1251, 0, 0.1028], ["S", "4i", 0.1931, 0, 0.3483], ["S", "4i", 0.2217, 0, 0.7372], ["S", "4i", 0.2277, 0, 0.0902], ["S", "4i", 0.3185, 0, 0.459], ["S", "4i", 0.3376, 0, 0.1016], ["S", "4i", 0.397, 0, 0.6897], ["S", "4i", 0.4473, 0, 0.473], ["S", "4i", 0.4661, 0, 0.8947]], "relaxed_in": "r²SCAN", "starting_structure": "a calculated one from the Materials Project"}, "values": {"host_band_gap_eV": 2.09, "stable_charges": [0, -2], "further_charges_may_be_stable": true, "transition_levels": [{"charges": "0/-2", "above_valence_band_eV": 1.7, "below_conduction_band_eV": 0.4}]}, "ground_state": {"method": "r²SCAN", "program": "our DFT code", "energy_above_hull_meV_per_atom": 10, "magnetic_order": "none"}, "notes_on_the_results": {"notes": ["Charges from 0 to −2 were calculated, in a supercell of 120 atoms whose images lie 11.7 Å apart. There, at one mean-value k-point, away from Γ, VASP relaxed eleven defect structures with PBEsol, and then, with r²SCAN, the best at each charge that the defect held. A relaxation stops, often at its first step in the second functional, once it is predicted to gain under 4 meV more in the first or 8 meV in the second, and that gain is counted. One that runs out of steps may have up to 50 meV left. The size correction (after Kumagai and Oba) uses a static permittivity of 28 to 63 by axis. Of three sites it is on the one that is lowest at a charge of −2, by 0.31 and 0.50 eV in PBEsol. Its other charges were started only there, and on another site its levels may differ. Of the six sites that Bi has, only three were calculated.", "VASP then ran HSE06 on four of the defect's structures and on the perfect cell, with the atoms held. Those are the states that were stable in r²SCAN or might become so, and the hybrid hasn't tested any other charge. The valence-band top is the perfect cell's highest level, moved by r²SCAN's step from its k-point to the true top, and the gap of 2.1 eV is HSE06's by our DFT code. These values leave out spin–orbit coupling, which narrows the ground state's gap by 0.12 eV.", "As the Fermi level rises through the gap, the defect's charge goes from 0 to −2. (0/−2) lies 1.70 eV above the valence-band top and 0.40 eV below the conduction-band bottom. It takes more than one electron at once, but there the charge −1 lies 0.09 eV higher, so near that a negative U isn't shown. No positive state was found to be stable in the gap.", "Counting from the valence-band top, the study from r²SCAN's energies, in the same gap, has (0/−2) at 1.72 eV.", "At a charge of −2, it has 7 S at 2.89 to 3.24 Å, where Bi had 7 S at 2.64 to 3.40 Å, and lies 0.3 Å off the site. At a charge of 0, it has 5 S at 2.49 to 2.65 Å, where Bi had 5 S at 2.64 to 2.86 Å, and lies 0.5 Å off the site.", "No run was made at a positive charge, since the search stops where PBEsol shows no level of the defect's own for more holes, so such a state isn't ruled out.", "The remaining notes are on the crystal's structure and ground state.", "The crystal's relaxation began in space group P1 with 40 atoms in the primitive cell, and ended within 0.03 Å of the higher symmetry of space group C2/m.", "The ground state's band edges weren't searched for again with spin–orbit coupling, so its gap with that may be too wide.", "Spin–orbit coupling narrows the gap in r²SCAN little, if at all. In our tests on such compounds of Pb, Bi or Po, that gap was typically 20 to 30% narrower than HSE06's, which may itself be too wide."], "on_the_method": {"known_error": "This sort of defect wasn't checked systematically, but donors' levels deeper than 0.1 eV were 0.3 eV from measured ones on average, and anion vacancies' 0.5 eV."}}, "run_times": {"this_property": ["Our DFT code, r²SCAN single point, 2 runs (40 atoms): 12 s (10 k-points) and 76 s (48 k-points) on 16 vCPUs (Intel Xeon).", "Our DFT code, HSE06 single point with band energies (40 atoms, 6 k-points, bands at 4 k-points): 5.5 min on 32 vCPUs (Intel Xeon).", "Our DFT code, r²SCAN single point with band energies (40 atoms, 20 k-points, bands at 4 k-points): 17 s on 16 vCPUs (AMD EPYC).", "Our DFT code, r²SCAN DFPT Γ-point phonons, permittivity and Born charges with their ground state (40 atoms, 20 k-points, further k-points of its own for the field's response): 21 min on 16 vCPUs (Intel Xeon).", "Our DFT code, r²SCAN DFPT Γ-point phonons with their ground state (40 atoms, 64 k-points): 74 min on 16 vCPUs (Intel Xeon).", "pydefect, finite-size charge corrections, 22 runs: 2 to 13 s each on 4 vCPUs, summing to 2.0 min.", "Its runs, timed or not, include those on the perfect crystal, and the semilocal search for the defect's structures."]}}